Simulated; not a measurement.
{"formula": "Cs2TlNiOF5", "space_group": "I4mm", "property": "electric field gradients and quadrupole couplings", "method": {"name": "r²SCAN+U (U = 2.4 eV on Ni)", "program": "our DFT code", "known_error": "In our tests on 74 crystals, none a known magnet or with a U, 83 quadrupole couplings lay typically 10% from the measured ones, but small ones can be far off, and in four salts with nearly degenerate d orbitals Fe's Mössbauer splittings were mostly 1.6 to 3 times too large."}, "notes": ["The gradients are for atoms at rest. Vzz is the tensor's principal value of largest size. A coupling is the size of eQVzz/h, for the isotope's tabulated quadrupole moment Q (Stone, IAEA, INDC(NDS)-0833, 2021). A site's number counts its element's sites in the structure's order.", "Spin–orbit coupling is left out, which can move the gradients at and beside Tl. In our tests it moved some heavy elements' by next to nothing, and Bi's in Bi₂Se₃ by over half.", "The gradient at Ni is less sure than the known error says. In our repeats of gradients over 0.3 × 10²¹ V/m² that passed our other checks, our DFT code's and VASP's sizes differed by over a quarter at 17 of 48 sites of Ni and 12 of 44 of Ir, against 4% of all others.", "We haven't compared a gradient at Tl with measurement, so the known error doesn't cover it.", "The gradients are those of the magnetic state, whose order, uneven filling of the orbitals or slight distortion can give a site a gradient or an asymmetry that the structure's symmetry forbids. Where it makes a site's atoms differ, the largest is given. An NQR line leaves out the hyperfine field of that order, which would split it.", "The remaining notes are on the crystal's structure and ground state.", "In our tests on five chlorides and bromides, the gap in r²SCAN with a U was up to 1.5 eV too narrow. We have tested no fluoride, whose gap may be several eV too narrow.", "r²SCAN+U can choose the wrong magnetic order, or give one to a crystal that really has none."], "structure": {"cell": {"a": 6.222, "c": 8.889}, "sites": [["Cs", "4b", 0, 0.5, 0], ["Tl", "2a", 0, 0, 0.2283], ["Ni", "2a", 0, 0, 0.7828], ["O", "2a", 0, 0, 0.0066], ["F", "2a", 0, 0, 0.4596], ["F", "8c", 0.2263, 0.2263, 0.7533]], "relaxed_in": "r²SCAN+U (U = 2.4 eV on Ni)", "starting_structure": "a calculated one from the Alexandria database"}, "values": {"sites": {"Cs": {"Vzz_1e21_V_per_m2": -4.88, "asymmetry": 0.04, "isotope": "133Cs", "quadrupole_coupling_size_MHz": 0.405, "highest_NQR_line_MHz": 0.087}, "Tl": {"Vzz_1e21_V_per_m2": -48.1, "asymmetry": 0.0}, "Ni": {"Vzz_1e21_V_per_m2": 5.36, "asymmetry": 0.0, "isotope": "61Ni", "quadrupole_coupling_size_MHz": 21.0, "highest_NQR_line_MHz": 10.5}, "O": {"Vzz_1e21_V_per_m2": 21.1, "asymmetry": 0.0, "Vzz_axis": "along c (along its bonds to Ni and Tl)", "isotope": "17O", "quadrupole_coupling_size_MHz": 13.1, "highest_NQR_line_MHz": 3.92}, "F1": {"Vzz_1e21_V_per_m2": 16.1, "asymmetry": 0.0}, "F2": {"Vzz_1e21_V_per_m2": 10.4, "asymmetry": 0.05}}}, "ground_state": {"method": "r²SCAN+U", "program": "our DFT code", "energy_above_hull_meV_per_atom": 108, "magnetic_order": "antiferromagnetic"}, "notes_on_the_results": {"notes": ["By Löwdin's projections, O's p orbital along the axis of Vzz holds 1.36 electrons, and the two across it 1.81 each on average. These counts move charge from anions to cations, so they compare only between sites with like neighbours, and to about 0.03 electron. In our tests such counts followed large changes of a gradient, but not always those of about 10%."]}, "run_times": {"this_property": ["Our DFT code, r²SCAN+U single point with electric field gradients (20 atoms, 108 k-points, spin-polarised): 23 s on 16 vCPUs (Intel Xeon).", "Our DFT code, r²SCAN+U single point (20 atoms, 108 k-points, spin-polarised): 36 s on 16 vCPUs (AMD EPYC).", "Together these used 16 vCPU-minutes."]}}